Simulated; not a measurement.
{"formula": "Cu2FeCl6", "space_group": "Ima2", "property": "orbital make-up of the electronic states", "method": {"name": "r²SCAN+U+rVV10 (U = 3 eV on Cu and 2.5 eV on Fe), with Löwdin's projections of the states", "program": "our DFT code", "known_error": "In our tests on eleven compounds of Cr to Ni, VASP's U, which acts on other orbitals than our DFT code's, gave the d states 1 to 9 points more of the valence edge, in one made the lowest empty state another band's, and moved the d states' centre up by up to 0.4 eV and the anion's p down by up to 0.6 in the five where those were compared, while another choice of orbitals often changes a share by 10 to 60% of itself."}, "notes": ["Our DFT code projects the states on free atoms' orbitals, made orthogonal by Löwdin's method, and our own script averages over energy, so counts and shares are approximate.", "A shell's centre is the mean energy of the middle 80% of its filled states, over all its element's atoms, and its marks are the means around their 10% and 90% points. Its count includes its share of the bonds, so a formally empty shell has one too.", "Energies are from the valence-band top, and states are counted down to −12 eV, or −17 for Cl 3p. A shell may have gaps between its marks, so its centre is a mean and needn't be a level. Weight in a distant band can pull a mark far out, and the centre too.", "The U lowers the filled states of the shell that it acts on and raises the empty ones, so these figures depend on its size.", "The shares of the highest filled and the lowest empty state are means over any states that are degenerate with them. Those within 0.3 eV can differ, since a flatter band nearby can outweigh that state.", "The rest of the states lies in shells that aren't named, such as most elements' outer s, or in no orbital, as between the atoms. Most metals' empty p shells aren't projected on, so their neighbours' counts and shares take in part of that weight.", "The remaining notes are on the crystal's structure and ground state.", "In our tests on five chlorides and bromides, the gap in r²SCAN with a U was up to 1.5 eV too narrow.", "r²SCAN+U+rVV10 can choose the wrong magnetic order, or give one to a crystal that really has none.", "Where Cu is beyond divalent, the gap and the moments can be false: r²SCAN with a U gave both to LaCuO₃, whose films are paramagnetic metals (Wang et al., arXiv:2504.07369, 2025)."], "caution": "The crystal's structure or ground state is in some doubt; see the notes after the results.", "values": {"filled_shells": {"Cu 3d": {"electrons_per_atom": 9.6, "centre_eV": -2.46, "lower_mark_eV": -4.3, "upper_mark_eV": -0.5}, "Fe 3d": {"electrons_per_atom": 5.8, "centre_eV": -6.2, "lower_mark_eV": -7.0, "upper_mark_eV": -2.2}, "Cl 3p": {"electrons_per_atom": 5.5, "centre_eV": -2.6, "lower_mark_eV": -4.6, "upper_mark_eV": -0.7}}, "shares_within_0.3_eV_of_the_valence_band_top_percent": {"Cu 3d": 52, "Cl 3p": 43, "Fe 3d": 2, "the rest": 3}, "shares_within_0.3_eV_of_the_conduction_band_bottom_percent": {"Cu 3d": 57, "Cl 3p": 38, "Fe 3d": 2, "the rest": 4}, "shares_of_the_highest_filled_state_percent": {"Cu 3d": 56, "Cl 3p": 40, "Fe 3d": 1, "the rest": 4}, "shares_of_the_lowest_empty_state_percent": {"Cu 3d": 59, "Cl 3p": 34, "Fe 3d": 2, "the rest": 4}}, "structure": {"cell": {"a": 12.207, "b": 5.9, "c": 11.967}, "sites": [["Cu", "4b", 0.25, 0.0376, 0], ["Cu", "4b", 0.25, 0.6167, 0.1044], ["Fe", "4a", 0, 0, 0.7942], ["Cl", "4b", 0.25, 0.246, 0.1515], ["Cl", "4b", 0.25, 0.7045, 0.9236], ["Cl", "8c", 0.0864, 0.748, 0.1855], ["Cl", "8c", 0.0978, 0.217, 0.9086]], "relaxed_in": "r²SCAN+U+rVV10 (U = 3 eV on Cu and 2.5 eV on Fe)", "starting_structure": "a calculated one from the Alexandria database"}, "ground_state": {"method": "r²SCAN+U+rVV10", "program": "our DFT code", "energy_above_hull_meV_per_atom": 89, "magnetic_order": "antiferromagnetic"}, "notes_on_the_results": {"notes": ["The remaining notes are on the crystal's structure and ground state.", "The crystal's relaxation began in space group C2/c with 18 atoms in the primitive cell, and didn't keep that symmetry.", "The electrons with a U may settle in several states, and this is the lowest that a search found in this cell."]}, "run_times": {"this_property": ["Our DFT code, r²SCAN+U+rVV10 single point with density of states (36 atoms, 45 k-points, 250-point k-mesh for the density of states, spin-polarised): 21 min on 16 vCPUs (Intel Xeon)."]}}